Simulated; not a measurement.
{"formula": "Pd6InSn", "space_group": "P4/mmm", "property": "optical response and colour of a metal", "method": {"name": "r²SCAN", "program": "dft", "known_error": "In our tests on 21 metals, its reflectance near 633 nm missed the measured one by 4 percentage points in the median, but by 19 to 28 in copper, TiN and AuAl₂, and in an earlier test by 38 in VN."}, "notes": ["The spectrum is that of independent particles, without local fields or spin–orbit coupling. The free electrons' damping isn't calculated, but taken as 0.1 eV. The transitions between bands are smeared by 0.1 eV, and their lifetimes, which would smooth peaks and dips, are left out.", "A reflectance is a flat surface's at normal incidence, and the colour is that of its mirror reflection in daylight. They and ε are means over polarisations. The film is free-standing and has that mean ε, and the sunlight is AM1.5G. The sphere is far smaller than the wavelength, and a value for a range is a mean over photon energy.", "The lowest plasmon is taken as the first energy at which ε₁ rises through zero with an ε₂ under 2, or under 5 if that zero is sharp."], "values": {"unscreened_plasma_energy_of_free_electrons_eV": 4.31, "least_unscreened_plasma_energy_over_polarisations_eV": 4.26, "polarisation_of_plasmon_and_onset": "none, as they are those of the mean ε", "lowest_plasmon_eV": null, "interband_onset_eV": null, "reflectance_percent": {"450 nm": 63, "550 nm": 66, "633 nm": 69, "650 nm": 69}, "permittivity_at_633_nm": {"ε1": -13, "ε2": 33}, "interband_ε2": {"0.5 eV": 40, "0.75 eV": 26, "1 eV": 25, "1.25 eV": 33, "1.5 eV": 43, "2 eV": 30, "3 eV": 11, "5 eV": 5.1}, "plasmonic_quality_−ε1/ε2_at_633_nm": 0.4, "colour_CIELAB": {"L*": 85, "a*": 1, "b*": 3, "C*": 4}, "sunlight_absorbed_by_an_opaque_piece_percent": 37, "daylight_through_a_10_nm_film_percent": 18, "width_of_hyperbolic_range_eV": 0.0, "absorption_of_a_small_sphere_in_water_um2_per_um3": {"400 to 700 nm": 14, "700 to 1350 nm": 3.4}, "mean_interband_ε2_from_800_to_2500_nm": 31}, "structure": {"cell": {"a": 4.001, "c": 7.998}, "sites": [["Pd", "1a", 0, 0, 0], ["Pd", "1b", 0, 0, 0.5], ["Pd", "4i", 0, 0.5, 0.2518], ["In", "1c", 0.5, 0.5, 0], ["Sn", "1d", 0.5, 0.5, 0.5]], "relaxed_in": "r²SCAN", "starting_structure": "a calculated one from the Alexandria database"}, "ground_state": {"method": "r²SCAN", "program": "dft", "energy_above_hull_meV_per_atom": 17, "magnetic_order": "none"}, "notes_on_the_results": {"notes": ["The mean ε₁ first rises through zero at 0.82 eV, but with an ε₂ of 30 that is too damped to count as a plasmon. The mean ε has no plasmon up to 24 eV.", "Up to 8 eV, the mean ε₂ of the transitions between bands has a local peak of 44 at 1.6 eV. It is already over 1 at 0.3 eV, the lowest energy that is looked at, so no onset is given.", "The absorption of a small sphere of it in water has no strong, clear peak between 0.5 and 5 eV, but rises to 92 μm² per μm³ by 5 eV. The sphere's plasmon needs ε₁ near −3.5 and a small ε₂.", "From 0.78 eV to 0.87 eV, ε₁ is negative for one polarisation and positive for another, and that is the widest of several such stretches. But to count as hyperbolic it has to be larger in size than ε₂ in both, and no such range is 0.05 eV wide. Within that stretch it comes nearest at 0.84 eV, where ε is 2.7 + 32i across c and −2.7 + 25i along c."]}, "run_times": {"this_property": ["r²SCAN single point with independent-particle optics (8 atoms, 486 k-points, 138 bands, k·p interpolation between the k-points): 1.9 min on 4 vCPUs (AMD EPYC)."]}}